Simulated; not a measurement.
{"material": "amorphous SiO₂/largely crystalline HfO₂ with an oxide layer of 50% Ag and 50% Tl", "family": "dipole layers between amorphous silica and largely crystalline hafnia", "design": {"dopant": "Ag", "codopant": "Tl", "share": 50}, "added_cations_1e14_per_cm2": {"Ag": 3.63, "Tl": 3.63}, "method": "Learned potentials made this structure. NEP89 quenched the two films, and PET-MAD relaxed them, and then, with every mass set to 25 u, melted the middle of the stack at 5000 K, held it at 3200 K for 4.5 ps, cooled it to 1400 K in 9 ps and then to 100 K, and relaxed it. r²SCAN at 500 eV (PAW, Γ point, dipole correction) then relaxed it for up to 12 steps, towards 0.12 eV/Å. Atoms tagged 0 stayed where the potentials put them, and those tagged 2 moved as one body. The undoped stacks' and crystalline oxides' values were calculated beforehand in the DFT code, with the same PAW files. A threshold shift is the vacuum step of a blank, which is the same stack with a layer of HfO₂, less this stack's.", "check_against_measurements": "This method missed its check: for six elements, differences between mean shifts were 0.32 V off, where 0.25 was allowed and predicting no change gives 0.44. That supports a large change's direction, and not its size. The other quantities are unchecked. No measured shift was compared for Ag. No measured shift was compared for Tl.", "limits": "There is no silicon channel, gate metal or fixed charge, and the layer was put at the interface by hand. The potentials have no explicit long-range electrostatics. PET-MAD's energies favour large dipoles more than r²SCAN's do, so it probably exaggerates differences between layers. The slab's free faces can set its gap. The melt's height is fixed by an assumed volume for each oxide, which the added thickness mostly repeats.", "note": "This is one small glass. Its step scatters from glass to glass by 0.6 to 1.2 V, depending on the layer, so only the mean of many is a prediction. A state's shares are as the DFT code divides it among the atoms, and another division would give other shares.", "zero_of_the_shifts": "The blank only adds HfO₂ to HfO₂, which should shift nothing, yet its vacuum step lies 0.26 ± 0.05 V from that of the stack with no layer, for an unknown cause. So the zero of these shifts is unsure by about that much, and those from the blank were mostly more negative than the measured ones.", "threshold_shift_of_all_cells_V": {"mean": -0.949, "standard_error": 0.081, "cells": 123, "mean_from_the_stack_with_no_layer": -0.672}, "r2SCAN": {"vacuum_step_hafnia_less_silica_eV": -1.763, "slab_gap_eV": 2.548, "highest_filled_state_shares": {"Si": 0.07, "O": 0.93, "Hf": 0.0, "Tl": 0.0, "Ag": 0.0}, "lowest_empty_state_shares": {"Si": 0.0, "O": 0.47, "Hf": 0.53, "Tl": 0.0, "Ag": 0.0}, "threshold_shift_V": 0.603, "largest_force_left_eV_per_angstrom": 0.095, "dopants": {"Ag": {"effective_coordination_number": 2.74, "oxygen_bond_angstrom": 2.221, "share_of_its_oxygens_on_Si": 0.8, "share_of_its_oxygens_on_Hf": 0.3}, "Tl": {"effective_coordination_number": 3.84, "oxygen_bond_angstrom": 2.682, "share_of_its_oxygens_on_Si": 0.6, "share_of_its_oxygens_on_Hf": 0.53}}, "Si_O_Si_bridges": 44, "oxygens_on_one_Si": 8, "O_O_bonds": 0}, "structure_from_the_learned_potentials": {"cell_angstrom": [10.5, 10.5, 29.0], "elements": "Si Si O O Si O Si O Si Si O O O O O O Si O O Si O O Si O O O O O Si O O O O Si O O Si Si O O Si O Si Si O O Si Si O O O O O O Si O O O O O O O Si O O Si O Si Si O O Si O O O O O O Hf O Hf O O O Hf O O O O O O O Hf O O Hf O O O Hf O Hf Hf Hf Hf O Hf O Hf Hf O Hf O O O O O Hf O O Hf Hf O O Hf Hf O O O O O O O O O Hf Hf O O O Hf O Hf Hf Tl O Ag O Tl Tl O O Ag Ag Ag Tl", "tags": "010100001110000111011110010011111110011000011100010101100011100111101110222111122111211111221222111121221221211221212112212121111211122211211112111111111111", "positions_angstrom": [[4.026, 0.804, 6.142], [8.73, 4.639, 10.397], [7.85, 9.579, 5.296], [7.956, 5.962, 9.876], [6.425, 9.243, 6.053], [7.815, 1.216, 8.509], [9.622, 6.257, 5.971], [5.628, 2.714, 8.789], [5.178, 8.725, 8.825], [2.972, 2.099, 11.045], [1.12, 5.873, 11.966], [0.784, 2.546, 5.451], [5.471, 4.987, 5.502], [0.204, 5.222, 5.27], [9.85, 6.064, 7.59], [4.223, 8.206, 7.763], [6.98, 2.164, 9.504], [1.718, 9.803, 9.331], [6.724, 6.075, 7.563], [6.544, 6.209, 9.156], [10.174, 4.488, 9.665], [3.577, 3.584, 10.31], [1.182, 5.992, 13.62], [9.876, 7.841, 5.624], [8.093, 5.905, 5.461], [5.053, 10.01, 9.792], [2.8, 4.302, 5.39], [1.184, 4.244, 7.463], [6.804, 9.103, 13.287], [6.828, 1.214, 10.82], [1.322, 6.381, 9.356], [2.24, 1.777, 9.558], [4.444, 1.499, 11.419], [4.592, 3.947, 9.126], [5.446, 5.187, 9.741], [3.598, 0.368, 7.675], [8.024, 10.09, 8.419], [0.936, 6.989, 10.825], [6.099, 7.684, 9.65], [4.524, 2.376, 5.986], [1.084, 0.961, 5.754], [5.212, 10.276, 5.669], [9.383, 9.387, 5.865], [9.141, 8.959, 11.099], [6.162, 7.661, 13.802], [2.83, 2.595, 15.173], [1.238, 4.073, 5.852], [2.177, 0.593, 8.464], [4.113, 4.438, 7.643], [3.788, 9.631, 15.649], [6.049, 7.687, 5.655], [1.821, 8.29, 11.316], [2.629, 0.649, 5.273], [8.207, 9.399, 9.852], [5.484, 0.355, 11.104], [6.734, 9.429, 7.656], [9.28, 9.691, 7.471], [1.032, 0.646, 7.342], [7.897, 3.383, 9.864], [2.522, 2.913, 12.42], [9.884, 7.54, 10.849], [10.432, 10.447, 5.172], [4.257, 4.004, 6.085], [5.721, 9.83, 12.322], [8.727, 4.625, 11.993], [1.432, 9.852, 10.918], [10.331, 10.039, 11.28], [0.467, 5.274, 8.483], [1.847, 2.89, 13.898], [6.844, 9.842, 14.72], [2.257, 0.462, 11.707], [6.55, 6.152, 5.968], [5.582, 9.754, 23.016], [8.047, 8.335, 21.673], [3.032, 9.878, 23.129], [1.346, 1.016, 17.205], [9.498, 3.031, 19.303], [0.295, 1.145, 21.113], [0.691, 4.571, 18.762], [0.055, 9.905, 23.172], [9.883, 1.331, 22.819], [4.04, 2.859, 19.98], [0.234, 8.141, 21.058], [9.297, 10.048, 19.403], [9.65, 4.668, 22.686], [0.763, 3.71, 16.986], [1.539, 8.208, 17.242], [9.346, 8.569, 17.333], [2.783, 4.778, 18.026], [0.3, 4.779, 21.011], [3.143, 6.535, 23.057], [8.072, 4.483, 21.502], [2.642, 2.742, 17.171], [0.647, 2.994, 22.966], [8.516, 6.361, 23.147], [6.803, 9.939, 21.446], [6.5, 0.938, 17.358], [6.602, 8.481, 17.217], [4.669, 3.17, 17.451], [3.027, 6.826, 17.703], [5.611, 1.279, 21.21], [5.723, 7.936, 18.976], [4.286, 8.217, 22.567], [1.976, 2.99, 21.44], [5.384, 8.421, 15.626], [2.799, 8.244, 21.153], [1.688, 9.941, 21.523], [6.503, 9.977, 19.418], [4.338, 1.031, 22.82], [0.036, 1.242, 18.882], [7.169, 6.419, 19.58], [9.709, 8.01, 22.724], [0.456, 6.421, 23.028], [9.468, 5.53, 18.313], [2.877, 4.782, 21.212], [1.363, 6.585, 19.268], [5.864, 1.721, 23.828], [4.678, 4.403, 19.131], [3.955, 8.686, 18.289], [8.734, 2.941, 23.528], [7.012, 6.309, 21.629], [8.178, 4.468, 19.365], [8.122, 0.851, 22.098], [1.528, 2.749, 19.357], [4.406, 4.918, 22.721], [0.123, 8.358, 18.823], [3.699, 0.977, 18.089], [1.307, 4.43, 14.127], [0.61, 1.838, 13.825], [3.563, 2.995, 22.89], [1.389, 9.919, 19.307], [5.53, 4.926, 21.066], [8.206, 8.895, 12.452], [5.635, 6.747, 23.003], [2.816, 1.126, 21.298], [1.77, 6.445, 21.458], [7.982, 10.065, 17.813], [5.565, 8.198, 20.968], [6.095, 4.274, 23.508], [4.435, 6.811, 16.31], [5.396, 1.565, 18.9], [6.567, 3.404, 19.029], [2.678, 9.973, 17.329], [6.924, 2.788, 22.588], [4.288, 5.448, 12.754], [4.386, 6.435, 19.157], [8.031, 6.288, 13.258], [9.179, 1.089, 17.368], [9.374, 4.576, 15.608], [10.371, 8.843, 15.005], [2.492, 6.846, 13.992], [10.294, 6.544, 14.272], [2.69, 9.114, 13.628], [9.943, 1.511, 15.496], [9.599, 2.951, 12.855], [6.118, 2.072, 15.302]]}, "structure_after_r2SCAN": {"cell_angstrom": [10.5, 10.5, 29.0], "elements": "Si Si O O Si O Si O Si Si O O O O O O Si O O Si O O Si O O O O O Si O O O O Si O O Si Si O O Si O Si Si O O Si Si O O O O O O Si O O O O O O O Si O O Si O Si Si O O Si O O O O O O Hf O Hf O O O Hf O O O O O O O Hf O O Hf O O O Hf O Hf Hf Hf Hf O Hf O Hf Hf O Hf O O O O O Hf O O Hf Hf O O Hf Hf O O O O O O O O O Hf Hf O O O Hf O Hf Hf Tl O Ag O Tl Tl O O Ag Ag Ag Tl", "tags": "010100001110000111011110010011111110011000011100010101100011100111101110222111122111211111221222111121221221211221212112212121111211122211211112111111111111", "positions_angstrom": [[4.026, 0.804, 6.142], [8.718, 4.664, 10.368], [7.85, 9.579, 5.296], [7.947, 6.012, 9.905], [6.425, 9.243, 6.053], [7.815, 1.216, 8.509], [9.622, 6.257, 5.971], [5.628, 2.714, 8.789], [5.215, 8.771, 8.809], [3.008, 2.078, 11.001], [1.182, 5.82, 11.937], [0.784, 2.546, 5.451], [5.471, 4.987, 5.502], [0.204, 5.222, 5.27], [9.85, 6.064, 7.59], [4.241, 8.27, 7.76], [7.007, 2.21, 9.473], [1.772, 9.771, 9.301], [6.724, 6.075, 7.563], [6.544, 6.228, 9.154], [10.194, 4.541, 9.703], [3.588, 3.572, 10.273], [1.206, 5.89, 13.594], [9.876, 7.841, 5.624], [8.093, 5.905, 5.461], [5.179, 10.081, 9.757], [2.8, 4.302, 5.39], [1.184, 4.244, 7.463], [6.899, 9.017, 13.172], [6.89, 1.332, 10.841], [1.398, 6.347, 9.318], [2.215, 1.767, 9.561], [4.482, 1.507, 11.408], [4.61, 3.954, 9.11], [5.453, 5.194, 9.742], [3.598, 0.368, 7.675], [8.024, 10.09, 8.419], [1.009, 6.937, 10.789], [6.084, 7.699, 9.645], [4.524, 2.376, 5.986], [1.084, 0.961, 5.754], [5.212, 10.276, 5.669], [9.383, 9.387, 5.865], [9.22, 8.908, 11.026], [6.193, 7.576, 13.583], [2.925, 2.399, 14.988], [1.238, 4.073, 5.852], [2.177, 0.593, 8.464], [4.113, 4.438, 7.643], [3.977, 9.426, 15.46], [6.049, 7.687, 5.655], [1.896, 8.236, 11.276], [2.629, 0.649, 5.273], [8.234, 9.388, 9.84], [5.575, 0.413, 11.089], [6.734, 9.429, 7.656], [9.28, 9.691, 7.471], [1.032, 0.646, 7.342], [7.93, 3.459, 9.675], [2.497, 2.9, 12.325], [9.964, 7.492, 10.775], [10.432, 10.447, 5.172], [4.257, 4.004, 6.085], [5.852, 9.884, 12.295], [8.658, 4.528, 11.957], [1.502, 9.801, 10.887], [10.401, 9.991, 11.231], [0.467, 5.274, 8.483], [1.872, 2.793, 13.807], [7.027, 9.638, 14.657], [2.346, 0.391, 11.68], [6.55, 6.152, 5.968], [5.876, 9.425, 22.779], [8.342, 8.006, 21.436], [3.326, 9.549, 22.892], [1.55, 0.701, 17.013], [9.764, 2.733, 19.121], [0.584, 0.821, 20.881], [0.953, 4.27, 18.559], [0.349, 9.577, 22.935], [10.178, 1.002, 22.582], [4.298, 2.544, 19.772], [0.518, 7.798, 20.826], [9.552, 9.701, 19.192], [9.944, 4.34, 22.449], [0.958, 3.392, 16.813], [1.779, 7.89, 17.032], [9.609, 8.273, 17.096], [3.033, 4.45, 17.78], [0.608, 4.453, 20.798], [3.437, 6.206, 22.82], [8.366, 4.154, 21.265], [2.857, 2.426, 16.981], [0.941, 2.665, 22.728], [8.81, 6.032, 22.91], [7.097, 9.61, 21.209], [6.717, 0.592, 17.128], [6.873, 8.119, 17.007], [4.911, 2.825, 17.231], [3.281, 6.494, 17.4], [5.905, 0.95, 20.973], [5.989, 7.589, 18.746], [4.581, 7.889, 22.33], [2.27, 2.661, 21.203], [5.552, 8.201, 15.479], [3.093, 7.916, 20.916], [1.982, 9.612, 21.286], [6.762, 9.645, 19.192], [4.632, 0.702, 22.583], [0.278, 0.919, 18.679], [7.432, 6.091, 19.342], [10.003, 7.681, 22.487], [0.75, 6.092, 22.791], [9.747, 5.276, 18.166], [3.171, 4.454, 20.975], [1.665, 6.266, 19.047], [6.158, 1.393, 23.59], [4.932, 4.067, 18.891], [4.247, 8.349, 17.979], [9.028, 2.612, 23.291], [7.307, 5.981, 21.392], [8.422, 4.14, 19.122], [8.416, 0.522, 21.861], [1.792, 2.43, 19.133], [4.7, 4.59, 22.484], [0.375, 8.0, 18.588], [3.925, 0.66, 17.907], [1.358, 4.331, 14.103], [0.619, 1.773, 13.695], [3.857, 2.666, 22.653], [1.652, 9.578, 19.096], [5.819, 4.604, 20.823], [8.303, 8.798, 12.374], [5.929, 6.418, 22.766], [3.111, 0.798, 21.061], [2.064, 6.116, 21.221], [8.223, 9.727, 17.597], [5.843, 7.87, 20.734], [6.389, 3.945, 23.27], [4.656, 6.506, 15.998], [5.649, 1.222, 18.674], [6.823, 3.052, 18.807], [2.892, 9.667, 17.158], [7.218, 2.459, 22.351], [4.259, 5.372, 12.554], [4.658, 6.099, 18.852], [8.109, 6.21, 13.299], [9.371, 0.805, 17.228], [9.489, 4.353, 15.512], [10.59, 8.678, 14.816], [2.45, 6.783, 14.054], [10.276, 6.387, 14.206], [2.773, 9.066, 13.516], [10.008, 1.283, 15.343], [9.636, 2.859, 12.682], [6.383, 1.783, 15.076]]}, "run_times": ["melt and quench of 2 cells with the learned potential PET-MAD, 64 runs (156 atoms): 1,989 to 6,281 s each on 4 vCPUs (AMD EPYC, Intel Xeon).", "r²SCAN relaxation, 124 runs (156 atoms): 122 to 889 s each on 16 vCPUs (AMD EPYC, Intel Xeon).", "HSE06 single point, 4 runs (156 atoms): 450 to 810 s each on 16 vCPUs (AMD EPYC, Intel Xeon)."]}